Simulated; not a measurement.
{"formula": "CaLa3Mg2", "space_group": "P4/mmm", "property": "relaxed structure and formation energy", "method": {"name": "r²SCAN", "program": "dft", "known_error": "On alloys and other crystals with few anions or none in our tests, it missed measured formation enthalpies by 0.05 eV per atom and volumes by 1.5% on average. Its competing phases and elements may have used any of our builds. Put on one zero, their energies agreed within 0.13 meV per atom in nine of ten, but about one magnetic run in fifty ended in another state."}, "notes": ["The hull is built from a list of measured and predicted phases of these elements, in the same method. Most of those were relaxed by a learned potential and then loosely by DFT, which in a few left the potential's cell as it was.", "The states at the Fermi level are averaged over about 0.1 eV.", "A label such as La1 counts that element's sites, in the structure's order.", "The formation energy is relative to fcc Ca, double hcp La and hcp Mg.", "Our list of phases has no other structure of this formula, so none was compared."], "values": {"formation_energy_eV_per_atom": -0.062, "energy_above_hull_meV_per_atom": 26, "cohesive_energy_eV_per_atom": 2.94, "band_gap_eV": 0.0, "states_at_fermi_level_per_eV_per_atom": 0.65, "unenhanced_sommerfeld_coefficient_mJ_per_K2_per_mol_of_atoms": 1.54, "density_g_per_cm3": 4.05, "volume_Å3_per_atom": 34.5, "magnetic_order": "none", "dimensions_of_bonding": 3, "is_polar": false, "nearest_neighbours_Å": {"La–Mg": 3.41, "Ca–La": 3.85}, "neighbours": {"Ca": "8 La at 3.85 Å and 4 Ca at 4.02 Å", "La1": "8 Mg at 3.44 Å and 6 La (2 at 3.82 and 4 at 4.02 Å)", "La2": "4 Mg at 3.41 Å, 5 La (1 at 3.82 and 4 at 4.02 Å) and 4 Ca at 3.85 Å", "Mg": "8 La (4 at 3.41 and 4 at 3.44 Å)"}, "shortest_distances_of_other_pairs_Å": {"Mg–Mg": 3.88}, "lowest_mixture_of_other_formulas": [{"formula": "La4Mg", "space_group": "I4/mmm", "share_of_atoms": 0.476, "formation_energy_eV_per_atom": -0.065, "structure_is_from": "the Materials Project"}, {"formula": "CaLaMg2", "space_group": "Fm-3m", "share_of_atoms": 0.476, "formation_energy_eV_per_atom": -0.12, "structure_is_from": "the Materials Project"}, {"formula": "Ca", "share_of_atoms": 0.048}], "energy_above_that_mixture_meV_per_atom": 26}, "structure": {"cell": {"a": 4.017, "c": 12.827}, "sites": [["Ca", "1a", 0, 0, 0], ["La", "1d", 0.5, 0.5, 0.5], ["La", "2h", 0.5, 0.5, 0.2021], ["Mg", "2g", 0, 0, 0.3489]], "relaxed_in": "r²SCAN", "before_relaxation": {"source": "a calculated one from the Alexandria database", "space_group": "P4/mmm", "cell": {"a": 3.995, "c": 12.778}, "sites": [["Ca", "1a", 0, 0, 0], ["La", "1d", 0.5, 0.5, 0.5], ["La", "2h", 0.5, 0.5, 0.2006], ["Mg", "2g", 0, 0, 0.3483]]}}, "notes_on_the_results": {"notes": ["DFT reaches this structure both by itself and after a learned potential has taken the relaxation's first steps. No distortion of lower symmetry was looked for, except any that an order of spins or orbitals brings, so the crystal may be unstable against one.", "The relaxed crystal is itself among the listed phases, one from Alexandria.", "No lower state came from starting with parallel or opposed spins."]}, "run_times": {"relaxation_and_ground_state": ["The learned potential PET-MAD, first guess at the structure, which DFT may not use (6 atoms): 11 s on 4 vCPUs (AMD EPYC).", "r²SCAN single point, 13 runs: from 8 s (6 atoms, 144 k-points, light settings) to 38 s (6 atoms, 144 k-points, spin-polarised, light settings) on 4 vCPUs (AMD EPYC), summing to 4.1 min.", "r²SCAN relaxation, 2 runs (6 atoms, 196 k-points, spin-polarised): 22 s (8 steps) and 31 s (9 steps) on 16 vCPUs (AMD EPYC).", "r²SCAN relaxation, 2 runs (6 atoms, 3 steps): 11 s (100 k-points) and 12 s (243 k-points) on 4 vCPUs (AMD EPYC).", "r²SCAN single point with band energies (6 atoms, 196 k-points, bands at 130 k-points): 17 s on 4 vCPUs (AMD EPYC).", "Together these used 34 vCPU-minutes."]}}